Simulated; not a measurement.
{"formula": "C15H12AuNO2", "space_group": "P-1", "property": "spin–orbit splittings at the band edges", "method": {"name": "r²SCAN with spin–orbit coupling", "program": "dft", "known_error": "In our tests on 11 semiconductors with no atom heavier than tellurium, r²SCAN's split-off energies were typically 5% under the measured ones (in Carrier and Wei, arXiv:cond-mat/0403409), while its gaps are usually too narrow, and its spin splittings have had only one test against measurement (Sakano et al., arXiv:1205.3005)."}, "notes": ["The bands, and so the gap, were made self-consistent with spin–orbit coupling, with no atom moved.", "The crystal has an inversion, which with time reversal keeps every level twofold, so no band's spins are split.", "Coordinates of k are in the reciprocal axes of the conventional cell.", "The remaining notes are on the crystal's structure and ground state.", "In a crystal of molecules, the gap in r²SCAN+rVV10 was typically 35 to 45% narrower than by G₀W₀ in our tests."], "structure": {"cell": {"a": 5.975, "b": 6.816, "c": 15.655, "alpha": 97.02, "beta": 92.99, "gamma": 89.79}, "sites": [["N", "2i", 0.063, 0.2657, 0.3949], ["H", "2i", 0.1179, 0.186, 0.7484], ["H", "2i", 0.0742, 0.7945, 0.3926], ["H", "2i", 0.1347, 0.323, 0.2368], ["H", "2i", 0.1368, 0.7594, 0.8893], ["H", "2i", 0.2185, 0.0746, 0.0041], ["H", "2i", 0.2292, 0.3343, 0.0384], ["H", "2i", 0.3414, 0.8744, 0.5958], ["H", "2i", 0.3489, 0.4516, 0.7344], ["H", "2i", 0.3896, 0.0416, 0.2787], ["H", "2i", 0.4518, 0.2192, 0.9788], ["H", "2i", 0.4612, 0.5763, 0.1257], ["H", "2i", 0.5067, 0.9031, 0.8672], ["Au", "2i", 0.4212, 0.3203, 0.5488], ["C", "2i", 0.029, 0.7385, 0.7556], ["C", "2i", 0.0555, 0.7192, 0.0931], ["C", "2i", 0.0508, 0.7561, 0.2552], ["C", "2i", 0.0903, 0.7718, 0.6737], ["C", "2i", 0.1591, 0.6981, 0.1792], ["C", "2i", 0.1616, 0.7443, 0.3348], ["C", "2i", 0.1806, 0.7851, 0.8252], ["C", "2i", 0.2012, 0.292, 0.4503], ["C", "2i", 0.2725, 0.218, 0.988], ["C", "2i", 0.2997, 0.8489, 0.6602], ["C", "2i", 0.3762, 0.6224, 0.1843], ["C", "2i", 0.3894, 0.864, 0.8126], ["C", "2i", 0.3822, 0.6726, 0.3416], ["C", "2i", 0.4488, 0.8951, 0.7306], ["C", "2i", 0.4829, 0.608, 0.2639], ["O", "2i", 0.1662, 0.2542, 0.9068], ["O", "2i", 0.1605, 0.7146, 0.0281]], "relaxed_in": "r²SCAN+rVV10", "starting_structure": "a measured one from the Crystallography Open Database"}, "values": {"r²SCAN_gap_without_the_coupling_eV": 2.59, "r²SCAN_gap_with_the_coupling_eV": 2.51, "valence_top_at": "Γ", "conduction_bottom_at": "zone-boundary point k = (0, 0, 0.5)", "valence_spin_splitting_meV": 0, "valence_spin_splitting_coefficient_α_eV_Å": 0, "conduction_spin_splitting_meV": 0, "conduction_spin_splitting_coefficient_α_eV_Å": 0}, "ground_state": {"method": "r²SCAN+rVV10", "program": "dft", "energy_above_hull_meV_per_atom": 263, "magnetic_order": "none"}, "notes_on_the_results": {"notes": ["Without the coupling, neither edge is a threefold level that lies clear of the other bands, so no split-off energy is given.", "The remaining notes are on the crystal's structure and ground state.", "Its volume ends 6% smaller than in the measured structure from which it began. The calculation leaves out thermal and zero-point expansion."]}, "run_times": {"this_property": ["r²SCAN single point, 2 runs (62 atoms): 5 s (16 k-points) and 18 s (60 k-points) on 16 vCPUs (AMD EPYC).", "r²SCAN single point with band energies, 2 runs (62 atoms, 16 k-points): 14 s (bands at 14 k-points) and 52 s (bands at 70 k-points) on 16 vCPUs (Intel Xeon).", "r²SCAN+SOC single point with band energies (62 atoms, 16 k-points, with a search for the band edges over many further k-points): 48 s on 16 vCPUs (Intel Xeon).", "Together these used 37 vCPU-minutes."]}}